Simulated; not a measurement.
{"formula": "Ta2AlC", "space_group": "P6_3/mmc", "property": "the elastic constants, and the bulk, shear and Young's moduli", "method": {"name": "small strains, starting from the crystal as relaxed in LAK", "program": "VASP 6.6.1", "run_in": "LAK", "as_run": ["VASP strained the relaxed crystal, in LAK."], "in_general": "The cell is strained slightly along each independent direction, its atoms are relaxed, and the elastic constants are read from the stresses, in the ground state's own method and magnetic order. The moduli are Hill's means for a dense polycrystal at 0 K. They say how a perfect crystal gives at first, and nothing of when it yields or breaks. Our DFT code, VASP or ABINIT gives the forces and stresses, and our own scripts fit the constants to them. Outside our DFT code they also relax the atoms, and they correct VASP's stress for its cutoff."}, "notes": ["VASP strained the relaxed crystal, in LAK."], "structure": {"cell": {"a": 3.093, "c": 14.012}, "sites": [["Ta", "4f", "1/3", "2/3", 0.5903], ["Al", "2c", "1/3", "2/3", 0.25], ["C", "2a", 0, 0, 0]], "relaxed_in": "LAK", "starting_structure": "a calculated one from the Materials Project"}, "values": {"bulk_modulus_in_GPa": 206, "shear_modulus_in_GPa": 128, "Young's_modulus_in_GPa": 319}, "notes_on_the_results": {"notes": ["Elastic constants in GPa (atoms relaxed under strains of about 2%, x along a and y in the plane of a and b): C₁₁ = 355, C₁₂ = 138, C₁₃ = 129, C₃₃ = 349, C₄₄ = 162.", "A polycrystal, by Hill's mean: bulk modulus 206 GPa, shear modulus 128 GPa, Young's modulus 319 GPa, Poisson's ratio 0.24."]}, "run_times": {"this_calculation": ["The learned potential PET-OMat, finite-difference Hessian to precondition DFT's relaxation, 4 runs (8 atoms): 8 s each on 4 vCPUs (AMD EPYC), summing to 32 s.", "VASP, LAK relaxation in a fixed cell for the elastic constants, 2 runs (8 atoms, 2,420 k-points, 3 steps): 6.5 to 9.1 min each on 16 vCPUs.", "VASP, LAK relaxation in a fixed cell for the elastic constants, 2 runs (8 atoms, 2,420 k-points): 19 min (3 steps) and 25 min (4 steps) on 32 vCPUs.", "Together these used 28 vCPU-hours."]}}